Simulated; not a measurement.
{"formula": "ScMgPd4Ga2", "space_group": "R-3m", "property": "electric field gradients and quadrupole couplings", "method": {"name": "r²SCAN", "program": "our DFT code", "known_error": "In our tests on 74 crystals, 83 quadrupole couplings of various elements lay typically 10% from the measured ones, and within 25% four times in five, though small ones can be far off."}, "notes": ["The gradients are for atoms at rest. Vzz is the tensor's principal value of largest size. A coupling is the size of eQVzz/h, for the isotope's tabulated quadrupole moment Q (Stone, IAEA, INDC(NDS)-0833, 2021). A site's number counts its element's sites in the structure's order."], "caution": "Some of these results are doubtful; see the notes after them.", "structure": {"cell": {"a": 4.448, "c": 21.598}, "sites": [["Sc", "3a", 0, 0, 0], ["Mg", "3b", 0, 0, 0.5], ["Pd", "6c", 0, 0, 0.1253], ["Pd", "6c", 0, 0, 0.3759], ["Ga", "6c", 0, 0, 0.2495]], "relaxed_in": "r²SCAN", "starting_structure": "a calculated one from the Alexandria database"}, "values": {"sites": {"Sc": {"Vzz_1e21_V_per_m2": 0.28, "asymmetry": 0.0, "isotope": "45Sc", "quadrupole_coupling_size_MHz": 1.51, "highest_NQR_line_MHz": 0.323}, "Mg": {"Vzz_1e21_V_per_m2": -0.14, "asymmetry": 0.0, "isotope": "25Mg", "quadrupole_coupling_size_MHz": 0.69, "highest_NQR_line_MHz": 0.207}, "Pd1": {"Vzz_1e21_V_per_m2": 3.84, "asymmetry": 0.0, "isotope": "105Pd", "quadrupole_coupling_size_MHz": 61.3, "highest_NQR_line_MHz": 18.4}, "Pd2": {"Vzz_1e21_V_per_m2": -1.55, "asymmetry": 0.0, "isotope": "105Pd", "quadrupole_coupling_size_MHz": 24.8, "highest_NQR_line_MHz": 7.44}, "Ga": {"Vzz_1e21_V_per_m2": 0.11, "asymmetry": 0.0, "Vzz_axis": "along c (towards a neighbouring Pd)", "isotope": "69Ga", "quadrupole_coupling_size_MHz": 0.465, "highest_NQR_line_MHz": 0.233}}}, "ground_state": {"method": "r²SCAN", "program": "our DFT code", "energy_above_hull_meV_per_atom": 7, "magnetic_order": "none"}, "notes_on_the_results": {"notes": ["At Ga, a coarser mesh of k-points changes the gradient by 12%.", "By Löwdin's projections, Ga's p orbital along the axis of Vzz holds 0.88 electrons, and the two across it 0.89 each on average. These counts move charge from anions to cations, so they compare only between sites with like neighbours, and to about 0.03 electron. In our tests an imbalance of under 0.2 electron followed the gradient poorly.", "The gradient at Pd1 and Pd2 is what is left of large parts that cancel. In our repeats of gradients over 0.3 × 10²¹ V/m² that passed our other checks, our DFT code's and VASP's sizes differed by over a quarter at 3 of 36 sites of Pd and 12 of 55 of Pt.", "At Sc, Mg, Pd1 and Pd2, a coarser mesh of k-points may change the gradient by up to a quarter, or by 0.04 × 10²¹ V/m² where it is small."]}, "run_times": {"this_property": ["Our DFT code, r²SCAN single point with electric field gradients (8 atoms, 4,000 k-points): 19 s on 16 vCPUs (AMD EPYC).", "Our DFT code, r²SCAN single point with electric field gradients (8 atoms, 1,568 k-points): 34 s on 4 vCPUs (AMD EPYC).", "Our DFT code, r²SCAN single point (8 atoms, 864 k-points): 32 s on 4 vCPUs (AMD EPYC).", "Together these used 9.5 vCPU-minutes."]}}